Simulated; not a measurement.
{"formula": "HfCrRuAl", "space_group": "F-43m", "property": "magnetic ground state among collinear orders", "method": {"name": "r²SCAN", "program": "dft", "known_error": "On insulators without a U in our tests, it told rightly whether a magnet has a net moment or is an antiferromagnet in 124 of 135, missed measured ordered moments by 0.4 μB on average, and gave an order to 9 of 22 that really have none. Its competing phases and elements may have used any of our builds. Put on one zero, their energies agreed within 0.13 meV per atom in nine of ten, but about one magnetic run in fifty ended in another state."}, "notes": ["The moments are spins alone, and a site's is that within a sphere whose radius is about 0.4 of its atom's shortest bond.", "The values with spin–orbit coupling rest on a further run, with no atom moved and the spins started along c. All the others leave it out."], "caution": "Some of these results are doubtful; see the notes after them.", "structure": {"cell": {"a": 6.278}, "sites": [["Hf", "4a", 0, 0, 0], ["Cr", "4c", 0.25, 0.25, 0.25], ["Ru", "4d", 0.75, 0.75, 0.75], ["Al", "4b", 0.5, 0.5, 0.5]], "relaxed_in": "r²SCAN", "starting_structure": "a calculated one from the Open Quantum Materials Database"}, "values": {"magnetic_order": "ferromagnetic", "kind_of_order_is_decided_in_this_method": true, "net_moment_μB_per_formula_unit": 3.0, "magnetisation_T": 0.57, "site_moments_μB": {"Hf": -0.09, "Cr": 3.06, "Al": -0.06}, "with_spin_orbit": {"sizes_of_spin_moments_μB": {"Cr": 3.05}, "net_spin_moment_μB_per_formula_unit": 3.0}, "without_it_on_the_same_k_points": {"sizes_of_spin_moments_μB": {"Cr": 3.06}, "net_spin_moment_μB_per_formula_unit": 3.0}, "list_of_orders": [{"order": "parallel spins", "energy_meV_per_magnetic_atom": 0}, {"order": "spins opposed in 1/4 of the Cr–Cr pairs at 4.44 Å and half at 6.28 Å", "energy_meV_per_magnetic_atom": 35}, {"order": "spins opposed in half of the Cr–Cr pairs at 4.44 Å and all at 6.28 Å", "energy_meV_per_magnetic_atom": 63}, {"order": "spins opposed in 2/3 of the Cr–Cr pairs at 4.44 Å and 1/3 at 6.28 Å", "energy_meV_per_magnetic_atom": 164}]}, "ground_state": {"method": "r²SCAN", "program": "dft", "energy_above_hull_meV_per_atom": 0}, "notes_on_the_results": {"notes": ["By their coarse meshes of k-points, the list's energies can be several meV off.", "This is the lowest state found from five collinear starts. The list's distances and energies, per Cr, are from rougher runs with fewer k-points, on the structure relaxed from parallel spins. With the two compared states relaxed and with the full k-points, the best other state of short period (spins opposed in half of the pairs at 4.44 Å and all at 6.28 Å) lies 63 meV per Cr higher. An order that turns over less often, as with two layers up and two down, or unevenly, as with one spin in four, lies closer to parallel spins, at +38 meV per Cr with the full k-points, but isn't counted as the best other state. The list leaves out further states, from +209 up.", "Calculated moments can open a gap as narrow as this crystal's in one that is really a metal, as r²SCAN's do in TaSe₂, though a real gap may also be wider."]}}